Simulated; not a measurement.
{"material": "amorphous SiO₂/largely crystalline HfO₂ with an oxide layer of 75% Ta and 25% Zr", "family": "dipole layers between amorphous silica and largely crystalline hafnia", "design": {"dopant": "Zr", "codopant": "Ta", "share": 75}, "added_cations_1e14_per_cm2": {"Ta": 5.44, "Zr": 1.81}, "method": "Learned potentials made this structure. NEP89 quenched the two films, and PET-MAD relaxed them, and then, with every mass set to 25 u, melted the middle of the stack at 5000 K, held it at 3200 K for 4.5 ps, cooled it to 1400 K in 9 ps and then to 100 K, and relaxed it. r²SCAN at 500 eV (PAW, Γ point, dipole correction) then relaxed it for up to 12 steps, towards 0.12 eV/Å. Atoms tagged 0 stayed where the potentials put them, and those tagged 2 moved as one body. The undoped stacks' and crystalline oxides' values were calculated beforehand in the DFT code, with the same PAW files. A threshold shift is the vacuum step of a blank, which is the same stack with a layer of HfO₂, less this stack's.", "check_against_measurements": "This method missed its check: for six elements, differences between mean shifts were 0.32 V off, where 0.25 was allowed and predicting no change gives 0.44. That supports a large change's direction, and not its size. The other quantities are unchecked. No measured shift was compared for Zr.", "limits": "There is no silicon channel, gate metal or fixed charge, and the layer was put at the interface by hand. The potentials have no explicit long-range electrostatics. PET-MAD's energies favour large dipoles more than r²SCAN's do, so it probably exaggerates differences between layers. The slab's free faces can set its gap. The melt's height is fixed by an assumed volume for each oxide, which the added thickness mostly repeats.", "note": "This is one small glass. Its step scatters from glass to glass by 0.6 to 1.2 V, depending on the layer, so only the mean of many is a prediction. A state's shares are as the DFT code divides it among the atoms, and another division would give other shares.", "zero_of_the_shifts": "The blank only adds HfO₂ to HfO₂, which should shift nothing, yet its vacuum step lies 0.26 ± 0.05 V from that of the stack with no layer, for an unknown cause. So the zero of these shifts is unsure by about that much, and those from the blank were mostly more negative than the measured ones. This layer's mean shift is negative from the blank and positive from the stack with no layer, so the calculation doesn't show which way it moves a threshold.", "threshold_shift_of_all_cells_V": {"mean": -0.092, "standard_error": 0.071, "cells": 126, "mean_from_the_stack_with_no_layer": 0.18}, "r2SCAN": {"vacuum_step_hafnia_less_silica_eV": -1.848, "slab_gap_eV": 3.779, "highest_filled_state_shares": {"O": 0.95, "Si": 0.02, "Hf": 0.0, "Ta": 0.03, "Zr": 0.0}, "lowest_empty_state_shares": {"O": 0.35, "Si": 0.0, "Hf": 0.14, "Ta": 0.47, "Zr": 0.03}, "threshold_shift_V": 0.426, "largest_force_left_eV_per_angstrom": 0.078, "dopants": {"Ta": {"effective_coordination_number": 4.86, "oxygen_bond_angstrom": 1.929, "share_of_its_oxygens_on_Si": 0.41, "share_of_its_oxygens_on_Hf": 0.41}, "Zr": {"effective_coordination_number": 5.59, "oxygen_bond_angstrom": 2.09, "share_of_its_oxygens_on_Si": 0.1, "share_of_its_oxygens_on_Hf": 0.6}}, "Si_O_Si_bridges": 42, "oxygens_on_one_Si": 12, "O_O_bonds": 0}, "structure_from_the_learned_potentials": {"cell_angstrom": [10.5, 10.5, 30.0], "elements": "O O Si O O O O O O Si Si O Si Si Si O O O Si O O O Si O O O Si Si O O Si O O O Si O Si O O Si O O O O O Si O Si O Si Si O O Si Si Si O O O O O Si O O O O Si Si O O O O Hf Hf O Hf O O Hf O Hf O O Hf Hf O Hf O Hf O O O O O O Hf O O O O O Hf O Hf O O Hf Hf O O Hf O O O O O O O O O Hf O O O O Hf O O Hf Hf Hf O O Hf O Hf Hf O O O O O Hf O O O O Ta O O O Ta O Ta O O O O O Ta Zr Ta O O Zr O O Ta O O O", "tags": "100001000111110101000100000111101001000111011101100111001001000100101010111212121111222121222211111122111121212122212122121122121111222222221122111111111111111111111111111", "positions_angstrom": [[5.208, 4.026, 10.388], [2.27, 1.735, 8.595], [4.449, 5.534, 6.398], [8.019, 7.15, 5.405], [8.524, 3.012, 6.629], [9.884, 5.676, 10.441], [5.318, 6.712, 5.657], [0.569, 9.319, 8.845], [6.514, 10.289, 7.895], [2.774, 0.778, 9.797], [2.735, 7.322, 12.137], [5.896, 8.731, 10.025], [9.386, 6.322, 15.974], [1.862, 10.287, 12.505], [6.81, 8.898, 8.713], [8.413, 6.779, 14.755], [5.598, 1.404, 6.032], [8.335, 9.04, 9.325], [6.651, 0.181, 6.297], [6.735, 7.722, 7.603], [9.37, 0.597, 8.049], [5.238, 5.273, 13.545], [8.494, 4.187, 7.742], [1.124, 5.967, 8.52], [9.398, 8.479, 7.096], [2.342, 7.92, 7.374], [1.857, 1.486, 7.007], [9.974, 4.012, 10.3], [3.893, 1.692, 10.507], [5.027, 6.002, 19.226], [8.867, 3.56, 13.053], [7.057, 4.287, 8.442], [5.362, 2.035, 12.469], [2.818, 5.676, 6.303], [5.484, 4.293, 8.787], [5.788, 4.46, 16.836], [4.62, 2.615, 6.53], [8.17, 0.663, 5.86], [8.886, 5.684, 7.326], [5.617, 8.499, 11.604], [1.989, 8.678, 12.546], [6.772, 7.5, 12.235], [1.88, 10.378, 6.775], [4.241, 7.68, 11.698], [0.497, 0.097, 13.348], [1.007, 5.709, 10.091], [4.791, 5.529, 7.993], [3.676, 4.869, 13.552], [5.53, 9.876, 12.466], [1.972, 9.331, 8.009], [1.638, 6.504, 7.054], [9.2, 3.246, 11.471], [3.203, 0.458, 13.136], [4.489, 2.922, 11.394], [9.27, 1.555, 6.725], [6.573, 7.714, 5.983], [1.966, 6.71, 10.857], [0.367, 1.914, 6.448], [4.869, 4.063, 5.798], [8.727, 2.037, 13.722], [4.868, 2.918, 8.132], [9.285, 6.987, 6.443], [3.149, 9.836, 9.001], [0.392, 5.708, 15.84], [9.59, 3.572, 8.77], [6.321, 9.27, 5.51], [4.825, 0.665, 13.197], [9.541, 9.507, 8.352], [1.733, 0.366, 10.987], [3.066, 2.214, 6.21], [1.132, 4.078, 10.383], [0.346, 6.641, 6.052], [4.934, 4.435, 20.453], [8.348, 4.427, 20.471], [3.331, 4.33, 15.068], [3.205, 0.748, 23.058], [6.724, 0.555, 20.882], [8.454, 9.84, 22.579], [4.928, 9.824, 20.368], [6.703, 7.434, 24.592], [10.181, 7.023, 19.141], [1.028, 3.255, 17.278], [10.205, 5.392, 20.845], [7.565, 3.487, 17.571], [10.204, 5.995, 23.069], [3.2, 4.621, 24.543], [8.458, 3.331, 24.165], [8.863, 0.252, 18.468], [4.956, 8.582, 24.163], [6.562, 8.58, 20.718], [1.456, 7.112, 22.777], [4.953, 1.866, 22.772], [4.955, 7.114, 22.774], [3.202, 9.872, 24.526], [6.855, 7.442, 17.33], [10.419, 1.762, 18.245], [9.557, 7.521, 17.081], [0.757, 2.319, 14.821], [4.837, 8.401, 18.762], [1.623, 0.488, 18.759], [10.203, 7.434, 24.592], [3.205, 5.995, 23.069], [3.166, 0.541, 20.893], [1.624, 4.461, 20.474], [8.403, 5.846, 19.075], [10.181, 0.43, 20.897], [6.704, 5.998, 23.066], [3.067, 1.952, 19.239], [10.208, 2.181, 24.586], [1.423, 5.926, 19.048], [8.455, 8.585, 24.164], [3.444, 4.087, 18.723], [8.46, 4.59, 22.586], [1.459, 1.865, 22.767], [1.45, 9.837, 22.579], [3.7, 6.418, 17.084], [6.707, 9.877, 24.535], [6.254, 9.807, 16.839], [4.96, 9.838, 22.58], [10.209, 4.624, 24.543], [1.428, 9.707, 20.439], [3.205, 2.178, 24.592], [6.739, 5.672, 21.013], [1.523, 8.403, 18.471], [4.95, 4.588, 22.587], [4.954, 3.331, 24.167], [0.479, 0.414, 16.523], [6.705, 4.624, 24.537], [3.224, 7.032, 19.223], [6.703, 7.147, 19.364], [8.387, 9.966, 20.449], [3.216, 5.782, 20.936], [8.453, 7.114, 22.775], [10.206, 0.746, 23.059], [6.704, 2.184, 24.588], [1.455, 8.581, 24.164], [6.704, 0.748, 23.06], [3.207, 7.432, 24.595], [10.204, 9.875, 24.534], [8.456, 1.865, 22.772], [3.138, 8.528, 20.588], [3.416, 3.137, 20.879], [1.457, 3.33, 24.165], [1.455, 4.586, 22.584], [1.456, 8.448, 15.569], [8.711, 4.866, 16.49], [10.004, 4.284, 13.914], [6.829, 6.317, 13.69], [9.005, 3.099, 19.066], [5.744, 7.427, 14.845], [2.767, 6.188, 13.286], [5.063, 0.9, 16.702], [6.571, 3.619, 19.498], [0.0, 3.798, 15.784], [5.139, 0.82, 14.786], [8.445, 8.403, 19.13], [7.639, 4.63, 13.122], [4.683, 0.691, 18.798], [1.101, 2.712, 19.753], [1.769, 9.532, 16.876], [8.201, 9.256, 17.129], [3.982, 4.463, 16.869], [3.784, 2.332, 17.036], [3.672, 9.784, 16.604], [5.086, 8.033, 16.592], [8.799, 10.082, 15.424], [10.484, 8.287, 20.605], [9.967, 0.924, 14.688], [9.207, 2.417, 16.514], [6.583, 1.913, 16.984], [3.472, 3.78, 12.35]]}, "structure_after_r2SCAN": {"cell_angstrom": [10.5, 10.5, 30.0], "elements": "O O Si O O O O O O Si Si O Si Si Si O O O Si O O O Si O O O Si Si O O Si O O O Si O Si O O Si O O O O O Si O Si O Si Si O O Si Si Si O O O O O Si O O O O Si Si O O O O Hf Hf O Hf O O Hf O Hf O O Hf Hf O Hf O Hf O O O O O O Hf O O O O O Hf O Hf O O Hf Hf O O Hf O O O O O O O O O Hf O O O O Hf O O Hf Hf Hf O O Hf O Hf Hf O O O O O Hf O O O O Ta O O O Ta O Ta O O O O O Ta Zr Ta O O Zr O O Ta O O O", "tags": "100001000111110101000100000111101001000111011101100111001001000100101010111212121111222121222211111122111121212122212122121122121111222222221122111111111111111111111111111", "positions_angstrom": [[5.249, 4.039, 10.384], [2.27, 1.735, 8.595], [4.449, 5.534, 6.398], [8.019, 7.15, 5.405], [8.524, 3.012, 6.629], [9.985, 5.639, 10.494], [5.318, 6.712, 5.657], [0.569, 9.319, 8.845], [6.514, 10.289, 7.895], [2.822, 0.785, 9.771], [2.87, 7.266, 12.091], [5.879, 8.711, 9.994], [9.749, 6.325, 15.736], [2.035, 10.244, 12.447], [6.81, 8.898, 8.713], [8.703, 6.737, 14.561], [5.598, 1.404, 6.032], [8.333, 9.041, 9.325], [6.651, 0.181, 6.297], [6.735, 7.722, 7.603], [9.37, 0.597, 8.049], [5.403, 5.303, 13.407], [8.494, 4.187, 7.742], [1.124, 5.967, 8.52], [9.398, 8.479, 7.096], [2.342, 7.92, 7.374], [1.857, 1.486, 7.007], [10.054, 3.983, 10.27], [3.971, 1.679, 10.452], [5.486, 6.009, 19.025], [9.026, 3.484, 12.978], [7.057, 4.287, 8.442], [5.521, 1.981, 12.346], [2.818, 5.676, 6.303], [5.484, 4.293, 8.787], [6.173, 4.45, 16.608], [4.62, 2.615, 6.53], [8.17, 0.663, 5.86], [8.886, 5.684, 7.326], [5.757, 8.434, 11.575], [2.128, 8.636, 12.439], [6.971, 7.44, 12.087], [1.88, 10.378, 6.775], [4.397, 7.607, 11.732], [0.7, 0.053, 13.307], [1.091, 5.673, 10.086], [4.791, 5.529, 7.993], [3.858, 4.858, 13.474], [5.736, 9.808, 12.437], [1.972, 9.331, 8.009], [1.638, 6.504, 7.054], [9.289, 3.161, 11.399], [3.404, 0.375, 13.066], [4.583, 2.882, 11.35], [9.27, 1.555, 6.725], [6.573, 7.714, 5.983], [2.125, 6.632, 10.808], [0.367, 1.914, 6.448], [4.869, 4.063, 5.798], [8.917, 1.985, 13.663], [4.868, 2.918, 8.132], [9.285, 6.987, 6.443], [3.149, 9.836, 9.001], [0.757, 5.734, 15.524], [9.59, 3.572, 8.77], [6.321, 9.27, 5.51], [5.02, 0.618, 13.098], [9.541, 9.507, 8.352], [1.813, 0.388, 10.979], [3.066, 2.214, 6.21], [1.213, 4.035, 10.317], [0.346, 6.641, 6.052], [5.4, 4.45, 20.263], [8.824, 4.441, 20.257], [3.558, 4.328, 15.004], [3.684, 0.751, 22.855], [7.192, 0.571, 20.689], [8.934, 9.843, 22.377], [5.38, 9.823, 20.178], [7.182, 7.438, 24.39], [10.636, 7.044, 18.937], [1.419, 3.277, 17.08], [10.672, 5.4, 20.639], [7.965, 3.497, 17.361], [10.683, 5.998, 22.867], [3.68, 4.624, 24.34], [8.937, 3.334, 23.963], [9.284, 0.259, 18.289], [5.435, 8.586, 23.961], [7.027, 8.599, 20.518], [1.935, 7.115, 22.574], [5.432, 1.869, 22.57], [5.434, 7.117, 22.572], [3.681, 9.875, 24.323], [7.274, 7.459, 17.157], [10.852, 1.786, 18.063], [9.956, 7.504, 16.861], [1.09, 2.325, 14.594], [5.286, 8.408, 18.601], [2.07, 0.508, 18.557], [10.682, 7.437, 24.389], [3.684, 5.998, 22.867], [3.622, 0.55, 20.697], [2.098, 4.476, 20.264], [8.864, 5.859, 18.877], [10.652, 0.454, 20.695], [7.183, 6.001, 22.864], [3.509, 1.961, 19.063], [10.687, 2.184, 24.383], [1.88, 5.958, 18.855], [8.934, 8.588, 23.962], [3.827, 4.143, 18.578], [8.939, 4.593, 22.384], [1.938, 1.868, 22.565], [1.929, 9.84, 22.376], [4.11, 6.444, 16.934], [7.186, 9.88, 24.333], [6.654, 9.817, 16.668], [5.439, 9.841, 22.377], [10.688, 4.627, 24.341], [1.875, 9.719, 20.24], [3.684, 2.181, 24.39], [7.209, 5.673, 20.811], [1.912, 8.433, 18.279], [5.429, 4.591, 22.384], [5.433, 3.334, 23.965], [0.841, 0.436, 16.367], [7.184, 4.627, 24.335], [3.678, 7.035, 19.042], [7.167, 7.145, 19.182], [8.85, 9.984, 20.244], [3.692, 5.795, 20.743], [8.932, 7.117, 22.572], [10.686, 0.749, 22.857], [7.184, 2.187, 24.386], [1.934, 8.584, 23.961], [7.184, 0.752, 22.858], [3.686, 7.435, 24.393], [10.683, 9.878, 24.332], [8.935, 1.868, 22.57], [3.578, 8.54, 20.392], [3.892, 3.141, 20.693], [1.936, 3.333, 23.963], [1.934, 4.589, 22.382], [1.807, 8.487, 15.379], [9.138, 4.872, 16.327], [10.209, 4.242, 13.734], [7.063, 6.265, 13.551], [9.431, 3.106, 18.852], [6.054, 7.399, 14.715], [2.885, 6.133, 13.24], [5.476, 0.903, 16.565], [7.011, 3.651, 19.27], [0.411, 3.818, 15.561], [5.4, 0.826, 14.662], [8.908, 8.397, 18.954], [7.777, 4.513, 13.101], [5.131, 0.684, 18.616], [1.554, 2.73, 19.562], [2.152, 9.554, 16.687], [8.604, 9.23, 16.971], [4.363, 4.474, 16.725], [4.207, 2.358, 16.93], [4.061, 9.772, 16.455], [5.478, 8.062, 16.456], [9.131, 10.031, 15.268], [10.936, 8.294, 20.42], [10.223, 0.957, 14.616], [9.61, 2.41, 16.303], [7.003, 1.92, 16.765], [3.592, 3.708, 12.353]]}, "run_times": ["melt and quench of 2 cells with the learned potential PET-MAD, 64 runs (171 atoms): 2,105 to 7,622 s each on 4 vCPUs (AMD EPYC, Intel Xeon).", "r²SCAN relaxation, 127 runs (171 atoms): 131 to 678 s each on 16 vCPUs (AMD EPYC, Intel Xeon).", "HSE06 single point, 4 runs (171 atoms): 549 to 724 s each on 16 vCPUs (AMD EPYC)."]}